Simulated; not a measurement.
{"formula": "Ba2Zn2As2O", "space_group": "P6_3/mmc", "property": "Bader charges", "method": {"name": "r²SCAN, with Bader's analysis of the density", "program": "our DFT code", "known_error": "In our tests on over 100 crystals, our DFT code's and VASP's mean charges of an element differed by 0.01 e in the median, and by about 0.3 e at most, in perchlorates, where our DFT code's match a calculation with all the electrons."}, "notes": ["Sites are numbered by element in the order of the structure's list, and are given only where an element's atoms differ by 0.05 e or more.", "A Bader charge is not an oxidation state: in a salt it's usually smaller, and in an alloy it also counts how the atoms share the space.", "Our own script averages the atoms' charges, and gives any maximum of the density on a bond between two like atoms of a non-metal or metalloid to those atoms.", "The remaining notes are on the crystal's structure and ground state.", "The gap of an oxide of Zn, Cd, In or tetravalent Sn in r²SCAN is often half the real one."], "values": {"mean_charges_e": {"Ba": 1.39, "Zn": 0.59, "As": -1.29, "O": -1.36}, "charges_of_unlike_sites_e": {"Ba1": 1.34, "Ba2": 1.44}, "mean_basin_volumes_Å3": {"Ba": 25.9, "Zn": 15.5, "As": 33.3, "O": 13.6}}, "structure": {"cell": {"a": 4.395, "c": 19.473}, "sites": [["Ba", "2a", 0, 0, 0], ["Ba", "2b", 0, 0, 0.25], ["Zn", "4f", "1/3", "2/3", 0.1437], ["As", "4f", "1/3", "2/3", 0.6113], ["O", "2c", "1/3", "2/3", 0.25]], "relaxed_in": "r²SCAN", "starting_structure": "a calculated one from the Open Quantum Materials Database"}, "ground_state": {"method": "r²SCAN", "program": "our DFT code", "energy_above_hull_meV_per_atom": 0, "magnetic_order": "none"}, "run_times": {"this_property": ["Our DFT code, r²SCAN single point with Bader charges (14 atoms, 162 k-points): 22 s on 4 vCPUs (AMD EPYC)."]}}